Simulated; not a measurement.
{"material": "ZrO2 with Y on 12.5% of the cation sites and Nb on 12.5% of the cation sites, stress-free", "series": ["Fluorite oxides with 4 Y on cation sites and 4 Nb on cation sites, in a cell of 32 formula units, stress-free: the host changes", "ZrO2 with 4 X on cation sites and 4 Nb on cation sites, in a cell of 32 formula units, stress-free: the element X changes", "ZrO2 with n Y on cation sites and n Nb on cation sites, in a cell of 32 formula units, stress-free: the number n changes"], "method": "Plane-wave PAW DFT in our DFT code, with static nuclei, in a neutral periodic cell of 32 formula units, Zr24Y4Nb4O64. Structures were searched with the learned potential PET-MAD, which also proposed the steps, and relaxed on r²SCAN+rVV10's forces at the k-point (¼, ¼, ¼). Values in r²SCAN, PBEsol and LDA are each relaxed again in that functional, on its own lattice, and HSE06's are single points on the r²SCAN+rVV10 structures. Energies, gaps and charges are taken on four k-points that include Γ, after a search for lower electronic states, which also tries spin in the main method, and in the others if the gap is narrow. A gap is between the last filled and the first empty level there, a defect's included. The smooth cutoff is centred at 570 eV, or 510 eV in HSE06. The cell's edges are free and its angles held. The polar phase's long axis is a, its polar and spacer layers alternate along b, and its polar axis is c. Space groups are those of the pure oxides. The starting state was tested for a plateau by relaxing its atoms further, towards 0.001 eV/Å, and then its cell if they moved, and any fall of over 0.5 meV per formula unit was kept. The reversed states and any minimum on a route weren't tested so. The cations are in one fixed quasi-random arrangement. Coordinations are Hoppe's effective ones, with their weighted bond lengths. The dopants' and vacancies' sites aren't searched again in the reversed state, so it can differ in energy. Uniform reversal is a climbing elastic band on which the rows of anions along c are held in step, as is the ions' net shift along a and b. The atoms are otherwise free. A barrier is its top over the starting state. That top wasn't tested for a second unstable direction, so a lower way may lie beside it. The polarisation is half the charge that a reversal moves along c, by Berry phases. Those phases, and the images' and the reversed state's energies, are at (¼, ¼, ¼). The steepest slope is the field along c at which the band's own path would run downhill throughout. Nothing is relaxed in a field, so it only estimates the intrinsic coercive field. Real films switch by nuclei and moving walls, at lower fields. The free path holds no atoms, and its barrier depends on the cell's size. It was searched with PET-MAD, on which its way between the saddles rests. The other methods have only the saddle that is highest in the main one.", "known_errors": ["The checks against measurements give mean differences, for r²SCAN+rVV10 unless another method is named. Our marks were set beforehand. A value's is in brackets, and changes between compositions or stresses have to be within 50% of their size, with 80% going the right way.", "The polarisation by the tetragonal route, against spontaneous ones inferred from Y-doped HfO2 films: 12% off on 3 values (mark 20%). This met our marks.", "That polarisation, against √3 times the remanent one of (111) HfO2 films with Ce, Y or Zr: 2.1 times as large on 5 values (mark 20%); the changes are 46% off; 2 of 2 go the right way. This missed our marks. A remanent value counts only the part of a film that is polar and switches.", "The steepest slope of a uniform reversal's energy against its polarisation, on the route where it's least, against the coercive fields along c of (111) HfO2 films with Ce, Y or Zr: 7.7 times as large on 5 values (mark 50%). This missed our marks. Films switch by nuclei and moving walls.", "Barriers have no measured values. Other dopants weren't checked, nor the effects of vacancies or strain.", "VASP's r²SCAN+rVV10 differs by 4% on 22 barriers (of 74 meV per formula unit on average).", "In undoped crystals, on 24 barriers (of 106 meV per formula unit on average), the differences from the RPA are 5% for r²SCAN+rVV10, 7% for r²SCAN, 5% for PBEsol, 9% for LDA and 12% for HSE06.", "The free path is searched twice, the second time harder, and the lower sound one is kept. ", "Our DFT code warns that the Berry phases' mesh is coarse, but 2×2×4 k-points changed 15 polarisations by 0.3% at most.", "Another quasi-random arrangement of the dopants changed 48 uniform barriers by 11% on average, and 37 meV per formula unit at most."], "doubts": ["Some of these results are doubtful; see the notes after them."], "starting_state": {"r²SCAN+rVV10": {"a_b_c_A": [5.283, 5.075, 5.102], "volume_per_cation_site_A3": 34.19, "by_element": {"Y": {"coordination": 6.7, "bond_A": 2.261, "bader_charge_e": 2.25}, "Zr": {"coordination": 6.7, "bond_A": 2.146, "bader_charge_e": 2.69}, "Nb": {"coordination": 6.2, "bond_A": 2.033, "bader_charge_e": 2.87}, "O": {"coordination": 3.3, "bond_A": 2.135, "bader_charge_e": -1.33}}, "mean_anion_shifts_from_fluorite_A": {"tetragonal_along_a": 0.36, "polar_along_c": 0.282, "antipolar_along_c": 0.274}}, "gap_eV": {"r²SCAN+rVV10": 3.5, "HSE06": 4.59}}, "uniform_reversal": {"by the tetragonal structure": {"motion": "The threefold oxygens go back through their fluorite sites, and the same layers end polar.", "barrier_meV_per_formula_unit": {"r²SCAN+rVV10": 23.8, "r²SCAN": 21.2, "PBEsol": 25.5, "HSE06": 21.1}, "polarisation_uC_per_cm2": {"r²SCAN+rVV10": 52.5, "r²SCAN": 49.4, "PBEsol": 53.2, "LDA": 55.8}, "steepest_slope_as_a_field_there_and_back_MV_per_cm": {"r²SCAN+rVV10": [6.5, 7.7], "r²SCAN": [5.3, 7.2], "PBEsol": [7.2, 8.0], "LDA": [8.9, 8.5]}, "reversed_state's_energy_meV_per_formula_unit": {"r²SCAN+rVV10": -2.3, "r²SCAN": -2.3, "PBEsol": -2.0, "LDA": -1.8}, "r²SCAN+rVV10": {"band": "It began as a straight one by the undistorted tetragonal structure, since a band by way of the relaxed tetragonal minimum was higher.", "anions'_mean_travel_against_the_cations_A": 0.564, "effective_charge_of_an_anion_over_that_travel_e": -1.99, "images": {"charge_switched_uC_per_cm2": [0.0, 7.4, 14.6, 21.3, 26.9, 40.7, 54.3, 66.0, 79.3, 84.3, 90.8, 97.7, 104.9], "energy_meV_per_formula_unit": [0.0, 4.5, 13.8, 20.8, 22.6, 12.0, 1.0, 12.6, 23.9, 22.0, 13.6, 2.8, -2.3], "largest_force_left_eV_per_A": 0.05}}, "top": {"r²SCAN+rVV10": {"a_b_c_A": [5.269, 5.106, 5.106], "volume_per_cation_site_A3": 34.34, "by_element": {"Y": {"coordination": 6.9, "bond_A": 2.278, "bader_charge_e": 2.26}, "Zr": {"coordination": 6.3, "bond_A": 2.136, "bader_charge_e": 2.69}, "Nb": {"coordination": 5.2, "bond_A": 1.98, "bader_charge_e": 2.86}, "O": {"coordination": 3.0, "bond_A": 2.123, "bader_charge_e": -1.33}}, "mean_anion_shifts_from_fluorite_A": {"tetragonal_along_a": 0.314, "polar_along_c": -0.133, "antipolar_along_c": -0.106}}, "gap_eV": {"r²SCAN+rVV10": 3.65, "HSE06": 4.75}}}, "with the layers changing roles": {"motion": "The spacer layers turn polar as the polar ones turn into spacers. Halfway is the Pbcn structure, or the tetragonal one where the antipolar shift vanishes.", "barrier_meV_per_formula_unit": {"r²SCAN+rVV10": 23.3, "r²SCAN": 19.8, "PBEsol": 25.4, "HSE06": 19.7}, "polarisation_uC_per_cm2": {"r²SCAN+rVV10": 52.0, "r²SCAN": 48.8, "PBEsol": 52.8, "LDA": 55.6}, "steepest_slope_as_a_field_there_and_back_MV_per_cm": {"r²SCAN+rVV10": [6.2, 8.2], "r²SCAN": [5.0, 7.8], "PBEsol": [6.4, 9.1], "LDA": [8.5, 9.5]}, "reversed_state's_energy_meV_per_formula_unit": {"r²SCAN+rVV10": -5.5, "r²SCAN": -5.7, "PBEsol": -4.9, "LDA": -4.7}, "antipolar_shift_near_halfway_A": {"r²SCAN+rVV10": 0.01, "r²SCAN": 0.01, "PBEsol": 0.01, "LDA": 0.01}, "r²SCAN+rVV10": {"anions'_mean_travel_against_the_cations_A": 0.562, "effective_charge_of_an_anion_over_that_travel_e": -1.97, "images": {"charge_switched_uC_per_cm2": [0.0, 6.3, 12.5, 18.7, 25.4, 32.7, 40.7, 52.2, 63.7, 71.6, 79.2, 85.6, 91.8, 97.9, 104.1], "energy_meV_per_formula_unit": [0.0, 3.4, 10.7, 18.0, 21.9, 19.9, 11.7, 1.3, 9.9, 19.6, 23.2, 18.5, 8.3, -1.4, -5.5], "largest_force_left_eV_per_A": 0.06}}, "top": {"r²SCAN+rVV10": {"a_b_c_A": [5.275, 5.106, 5.107], "volume_per_cation_site_A3": 34.39, "by_element": {"Y": {"coordination": 6.9, "bond_A": 2.278, "bader_charge_e": 2.26}, "Zr": {"coordination": 6.3, "bond_A": 2.135, "bader_charge_e": 2.69}, "Nb": {"coordination": 5.3, "bond_A": 1.983, "bader_charge_e": 2.86}, "O": {"coordination": 3.0, "bond_A": 2.123, "bader_charge_e": -1.33}}, "mean_anion_shifts_from_fluorite_A": {"tetragonal_along_a": 0.318, "polar_along_c": -0.136, "antipolar_along_c": 0.115}}, "gap_eV": {"r²SCAN+rVV10": 3.63, "HSE06": 4.71}}}, "across the cation planes": {"motion": "The threefold oxygens go on through a plane of cations, by the Pbcm structure. That moves charge the opposite way to the other two routes.", "barrier_meV_per_formula_unit": {"r²SCAN+rVV10": 116.2, "r²SCAN": 127.9, "PBEsol": 120.0, "LDA": 118.7, "HSE06": 146.2}, "polarisation_uC_per_cm2": {"r²SCAN+rVV10": 66.9, "r²SCAN": 69.2, "PBEsol": 66.8, "LDA": 66.2}, "steepest_slope_as_a_field_there_and_back_MV_per_cm": {"r²SCAN+rVV10": [13.1, 13.4], "r²SCAN": [14.0, 14.2], "PBEsol": [13.9, 14.5], "LDA": [14.5, 15.4]}, "reversed_state's_energy_meV_per_formula_unit": {"r²SCAN+rVV10": 0.6, "r²SCAN": 0.7, "PBEsol": 0.5, "LDA": 0.4}, "r²SCAN+rVV10": {"anions'_mean_travel_against_the_cations_A": 0.71, "effective_charge_of_an_anion_over_that_travel_e": -2.01, "images": {"charge_switched_uC_per_cm2": [0.0, 8.6, 18.7, 31.8, 47.8, 66.0, 84.9, 101.1, 114.5, 125.0, 133.8], "energy_meV_per_formula_unit": [0.0, 6.9, 28.6, 64.8, 101.8, 116.0, 103.0, 69.0, 31.2, 7.9, 0.6], "largest_force_left_eV_per_A": 0.05}}, "top": {"r²SCAN+rVV10": {"a_b_c_A": [5.296, 5.011, 5.04], "volume_per_cation_site_A3": 33.44, "by_element": {"Y": {"coordination": 6.8, "bond_A": 2.279, "bader_charge_e": 2.24}, "Zr": {"coordination": 6.2, "bond_A": 2.131, "bader_charge_e": 2.67}, "Nb": {"coordination": 5.8, "bond_A": 2.01, "bader_charge_e": 2.85}, "O": {"coordination": 3.0, "bond_A": 2.11, "bader_charge_e": -1.32}}, "mean_anion_shifts_from_fluorite_A": {"tetragonal_along_a": 0.368, "polar_along_c": 0.624, "antipolar_along_c": 0.624}}, "gap_eV": {"r²SCAN+rVV10": 3.5, "HSE06": 4.57}}}}, "easiest_uniform_route": {"r²SCAN+rVV10": "with the layers changing roles or by the tetragonal structure (within 2 meV)", "r²SCAN": "with the layers changing roles or by the tetragonal structure (within 2 meV)", "PBEsol": "with the layers changing roles or by the tetragonal structure (within 2 meV)", "HSE06": "with the layers changing roles or by the tetragonal structure (within 2 meV)"}, "lowest_free_path_found": {"search": "PET-MAD relaxed 14 paths, towards 3 reversed states. The one that was kept, by its r²SCAN+rVV10 top, began as the route with the layers changing roles, taken as a moving front. It has 2 high summits in PET-MAD, of which r²SCAN+rVV10 refined 1.", "barrier_meV_per_formula_unit": {"r²SCAN+rVV10": 13.7, "r²SCAN": 9.9, "PBEsol": 15.9, "LDA": 16.3, "HSE06": 8.1}, "r²SCAN+rVV10": {"barrier_eV_per_cell": 0.44, "barrier_over_the_lowest_uniform_one": 0.59, "rows_of_oxygen_at_the_top": {"under a fifth of the way": 7, "on their way": 9, "over four fifths of the way": 0}}, "top": {"r²SCAN+rVV10": {"a_b_c_A": [5.283, 5.101, 5.113], "volume_per_cation_site_A3": 34.45, "by_element": {"Y": {"coordination": 7.1, "bond_A": 2.287, "bader_charge_e": 2.26}, "Zr": {"coordination": 6.4, "bond_A": 2.139, "bader_charge_e": 2.69}, "Nb": {"coordination": 5.0, "bond_A": 1.962, "bader_charge_e": 2.86}, "O": {"coordination": 3.1, "bond_A": 2.123, "bader_charge_e": -1.33}}, "mean_anion_shifts_from_fluorite_A": {"tetragonal_along_a": 0.322, "polar_along_c": 0.147, "antipolar_along_c": 0.132}}, "gap_eV": {"r²SCAN+rVV10": 3.66, "HSE06": 4.75}}}, "changes": {"from": "ZrO2, stress-free", "the barrier to uniform reversal by the tetragonal structure, in meV per formula unit": {"r²SCAN+rVV10": -18.4, "r²SCAN": -19.6, "PBEsol": -16.0, "HSE06": -20.0, "methods_agree_on_the_sign": "yes"}, "the barrier to uniform reversal with the layers changing roles, in meV per formula unit": "Not compared, as the two cases' bands pass by different structures halfway.", "the barrier to uniform reversal across the cation planes, in meV per formula unit": {"r²SCAN+rVV10": -12.9, "r²SCAN": -14.5, "PBEsol": -14.8, "LDA": -12.0, "HSE06": -17.6, "methods_agree_on_the_sign": "yes"}, "the barrier on the lowest free path found, in meV per formula unit": {"r²SCAN+rVV10": -28.5, "r²SCAN": -30.9, "PBEsol": -25.7, "LDA": -22.0, "HSE06": -32.8, "methods_agree_on_the_sign": "yes", "note": "The two paths lead to different reversed states, by different routes, which the methods can rank differently. The two paths differ in kind, as only one has its rows in step at its top."}, "the polarisation that reverses by the tetragonal structure, in μC/cm²": {"r²SCAN+rVV10": -1.2, "r²SCAN": -2.3, "PBEsol": -1.3, "LDA": -0.6, "methods_agree_on_the_sign": "yes"}, "the polarisation that reverses across the cation planes, in μC/cm²": {"r²SCAN+rVV10": 0.4, "r²SCAN": 1.4, "PBEsol": 0.6, "LDA": 0.1, "methods_agree_on_the_sign": "too close to tell"}}, "r²SCAN+rVV10_structure_at_the_top_with_the_layers_changing_roles": {"cell_A": [[10.55, 0.0, 0.0], [0.0, 10.213, 0.0], [0.0, 0.0, 10.214]], "fractional_positions": {"Y": "0.0022 0.9989 0.0250; 0.4914 0.2507 0.2749; 0.5065 0.4938 0.5290; 0.7552 0.7558 0.0227", "Zr": "0.0046 0.9961 0.5238; 0.9925 0.2475 0.2774; 0.9957 0.2546 0.7794; 0.0092 0.4958 0.0302; 0.0083 0.4940 0.5249; 0.9986 0.7537 0.2717; 0.9962 0.7534 0.7751; 0.2414 0.9950 0.2767; 0.2384 0.9991 0.7781; 0.2549 0.2508 0.0262; 0.2621 0.2514 0.5290; 0.2429 0.4994 0.7801; 0.2578 0.7553 0.0329; 0.2601 0.7598 0.5325; 0.5091 0.0033 0.0262; 0.5091 0.9971 0.5240; 0.4899 0.2575 0.7777; 0.5066 0.5005 0.0285; 0.4970 0.7551 0.2750; 0.7414 0.9937 0.2761; 0.7454 0.9971 0.7792; 0.7539 0.2557 0.0267; 0.7590 0.2444 0.5257; 0.7611 0.7526 0.5277", "Nb": "0.2408 0.4891 0.2867; 0.4874 0.7616 0.7823; 0.7366 0.4974 0.2775; 0.7490 0.4915 0.7706", "O": "0.1594 0.1177 0.1366; 0.0868 0.1058 0.3760; 0.1655 0.1047 0.6216; 0.0985 0.1213 0.8743; 0.1008 0.3691 0.1550; 0.1464 0.3646 0.3977; 0.1049 0.3648 0.6477; 0.1471 0.3722 0.9017; 0.1773 0.6027 0.1363; 0.0836 0.5978 0.3704; 0.1699 0.6082 0.6263; 0.0858 0.6126 0.8831; 0.1153 0.8591 0.1542; 0.1480 0.8647 0.4030; 0.1048 0.8653 0.6491; 0.1472 0.8661 0.8980; 0.4046 0.1431 0.1161; 0.3395 0.1240 0.3890; 0.4211 0.1457 0.6257; 0.3405 0.1398 0.8745; 0.3439 0.3981 0.1496; 0.3775 0.3838 0.3977; 0.3531 0.3822 0.6565; 0.3982 0.3869 0.9028; 0.4223 0.6524 0.1207; 0.3268 0.6306 0.3751; 0.4186 0.6553 0.6415; 0.3345 0.6453 0.8779; 0.3574 0.8909 0.1471; 0.3985 0.8711 0.4033; 0.3550 0.8920 0.6510; 0.3953 0.8824 0.8966; 0.6602 0.1088 0.1275; 0.5973 0.1071 0.3848; 0.6699 0.0914 0.6214; 0.5964 0.1313 0.8840; 0.6042 0.3667 0.1384; 0.6555 0.3717 0.3948; 0.6166 0.3486 0.6535; 0.6522 0.3934 0.8976; 0.6657 0.5997 0.1370; 0.5882 0.6108 0.3700; 0.6799 0.5959 0.6325; 0.5796 0.6319 0.8757; 0.6031 0.8713 0.1519; 0.6495 0.8628 0.4012; 0.5988 0.8476 0.6503; 0.6327 0.8828 0.8940; 0.9014 0.1600 0.1284; 0.8447 0.1233 0.3848; 0.9164 0.1461 0.6267; 0.8418 0.1369 0.8784; 0.8450 0.3996 0.1555; 0.8991 0.3686 0.4073; 0.8555 0.3892 0.6544; 0.8977 0.3775 0.9047; 0.9239 0.6439 0.1255; 0.8320 0.6183 0.3795; 0.9231 0.6453 0.6208; 0.8345 0.6201 0.8656; 0.8609 0.8887 0.1584; 0.8992 0.8641 0.4051; 0.8522 0.8872 0.6437; 0.8887 0.8739 0.8873"}}, "notes_on_the_results": {"doubts": ["On the free path HSE06 has only a point at the r²SCAN+rVV10 top, and is much lower there. Its own top may lie elsewhere on that path and be higher."]}, "run_times": ["tighter r²SCAN+rVV10 relaxations of the phases in our DFT code, 12 runs (96 atoms): 58 to 144 s each on 8 vCPUs (Intel Xeon).", "one route's r²SCAN+rVV10 relaxations and elastic bands in our DFT code, with starts and steps from PET-MAD, 4 runs (96 atoms): 739 to 3,364 s each on 8 vCPUs (AMD EPYC).", "a search for paths with PET-MAD, and its r²SCAN+rVV10 saddles in our DFT code, 2 runs (96 atoms): 999 to 1,616 s each on 16 vCPUs (AMD EPYC).", "r²SCAN+rVV10 single points in our DFT code, with a search for lower electronic states and Bader charges (96 atoms): 768 s on 16 vCPUs (AMD EPYC).", "the phases, bands and saddle relaxed again in r²SCAN, in our DFT code, with steps from PET-MAD (96 atoms): 2,003 s on 8 vCPUs (AMD EPYC).", "tighter r²SCAN relaxations of the phases in our DFT code (96 atoms): 197 s on 8 vCPUs (Intel Xeon).", "r²SCAN single points in our DFT code, with a search for lower electronic states (96 atoms): 350 s on 16 vCPUs (AMD EPYC).", "the phases, bands and saddle relaxed again in PBEsol, in our DFT code, with steps from PET-MAD (96 atoms): 1,251 s on 8 vCPUs (AMD EPYC).", "tighter PBEsol relaxations of the phases in our DFT code (96 atoms): 138 s on 8 vCPUs (AMD EPYC).", "PBEsol single points in our DFT code, with a search for lower electronic states (96 atoms): 98 s on 16 vCPUs (AMD EPYC).", "the phases, bands and saddle relaxed again in LDA, in our DFT code, with steps from PET-MAD (96 atoms): 1,653 s on 8 vCPUs (AMD EPYC).", "tighter LDA relaxations of the phases in our DFT code (96 atoms): 152 s on 8 vCPUs (Intel Xeon).", "LDA single points in our DFT code, with a search for lower electronic states (96 atoms): 75 s on 16 vCPUs (AMD EPYC).", "HSE06 single points in our DFT code, with a search for lower electronic states (96 atoms): 63 s on one H200.", "r²SCAN+rVV10 single points in our DFT code, with a search for lower electronic states and Berry phases (96 atoms): 1,066 s on 16 vCPUs (AMD EPYC).", "r²SCAN single points in our DFT code, with a search for lower electronic states and Berry phases (96 atoms): 1,591 s on 16 vCPUs (Intel Xeon).", "PBEsol single points in our DFT code, with a search for lower electronic states and Berry phases (96 atoms): 328 s on 16 vCPUs (AMD EPYC).", "LDA single points in our DFT code, with a search for lower electronic states and Berry phases (96 atoms): 254 s on 16 vCPUs (AMD EPYC).", "r²SCAN+rVV10 single points in our DFT code, with a search for lower electronic states, 2 runs (96 atoms): 130 to 145 s each on 16 vCPUs (AMD EPYC)."]}